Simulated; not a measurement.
{"material": "amorphous Nb₆₇Ta₁₄Ga₁₀Ti₉ oxide", "family": "optical oxide films and glasses", "design": {"base": "Nb", "second": "Ti", "second_percent": 9, "third": "Ga", "third_percent": 10, "fourth": "Ta", "fourth_percent": 14}, "nominal_atomic_percent": {"Ga": 2.98, "Nb": 19.97, "O": 70.19, "Ta": 4.17, "Ti": 2.68}, "method": "The learned potential PET-MAD-S 1.6 cooled 6 melts of about 100 atoms (starting temperature 3300 to 3800 K) at 72 to 84 K/ps, with its pressure corrected to DFT's, to 45% of their starting temperature, and then to 300 K in a few ps. r²SCAN+rVV10 then relaxed each glass's atoms and volume at 0 K. Springs kept the hot anions from pairing. So fast a quench leaves more disorder than a real glass has, and the composition may really crystallise or unmix. VASP then calculated the cells in r²SCAN+rVV10 at one k-point, without spin. A cell counts as relaxed if no force is over 0.15 eV/Å. A learned potential proposes how the ions follow a strain or a field, and directions in which it slides are pinned. That can leave one cell's modulus a fifth too high. The moduli are Voigt's averages, an upper bound. Neighbours are counted within 1.32 times the cation's usual distance to its three nearest anions, and their means are over the cations. The mean bond length averages each kind of bond's median. The formation energy is from the elements' crystals and molecules, whose runs had their own cutoff and k-meshes, with no correction. The electrons' responses are plain r²SCAN's. The spectrum is of independent electrons on a finer mesh, with the empty bands raised by HSE06's shift. Tauc's line is fitted where α is 30,000 to 200,000 per cm, and no gap is given where it ends well below the cells' lowest transitions. The index is at 633 nm, from ε∞ in a finite field, with that spectrum's dispersion.", "check_against_measurements": {"summary": "Against measurements on dense films and bulk glasses of oxides and oxynitrides, this method's mean error, and its root-mean-square error in a change, were: density 1% low and 5% (45 cases); Young's modulus 18% low and 21% (29 cases); index 1% high and 3% (34 cases); dielectric constant κ 3% low and 37% (76 cases); Tauc gap 13% low and 23% (31 cases, and 1 with no value). Over amorphous materials of all sorts, they were 1% high and 2% for 50 bond lengths, and 1% high and 13% for 53 coordination numbers. No formation energy or thermal conductivity was compared.", "properties": {"density": {"bar": "met", "least_change_taken_as_resolved": "12%"}, "Young's modulus": {"bar": "missed, with an error in a change of 21% (23% among films), against a bar of 11% and 64% for predicting no change", "least_change_taken_as_resolved": "26%"}, "refractive index": {"bar": "missed, with an error in a change of 4.1% among films, against a bar of 3.5% and 19% for predicting no change", "least_change_taken_as_resolved": "7%"}, "dielectric constant κ": {"bar": "missed, with an error in a change of 37% (45% among films), against a bar of 15% and 90% for predicting no change", "least_change_taken_as_resolved": "57%"}, "Tauc gap": {"bar": "missed, with an error in a change of 23%, against a bar of 9% and 39% for predicting no change", "least_change_taken_as_resolved": "26%"}, "mean bond length": {"bar": "missed, with an error in a change of 2.7% among films, against a bar of 2% and 22% for predicting no change", "least_change_taken_as_resolved": "4%"}, "mean coordination number": {"bar": "missed, with an error in a change of 13% (15% among films), against a bar of 10% and 69% for predicting no change", "least_change_taken_as_resolved": "17%"}}}, "density_g_per_cm3": {"mean": 4.56, "standard_error": 0.116, "cells": 6}, "youngs_modulus_gpa": {"mean": 71.206, "standard_error": 5.336, "cells": 5}, "refractive_index": {"mean": 2.068, "standard_error": 0.024, "cells": 4}, "static_dielectric_constant": {"mean": 18.667, "standard_error": 0.591, "cells": 4}, "tauc_gap_ev": {"mean": 4.323, "standard_error": 0.025, "cells": 4}, "mean_coordination": {"mean": 5.489, "standard_error": 0.048, "cells": 6}, "mean_bond_length_angstrom": {"mean": 1.949, "standard_error": 0.005, "cells": 6}, "formation_energy_ev_per_atom": {"mean": -2.827, "standard_error": 0.004, "cells": 6}, "reuss_lower_bound_on_youngs_modulus_gpa": 61.403, "neighbours": {"Ga": {"O": {"number": 4.556, "median_distance_angstrom": 1.872}}, "Nb": {"O": {"number": 5.555, "median_distance_angstrom": 1.955}}, "O": {"Ga": {"number": 0.196, "median_distance_angstrom": 1.872}, "Nb": {"number": 1.578, "median_distance_angstrom": 1.955}, "Ta": {"number": 0.353, "median_distance_angstrom": 1.984}, "Ti": {"number": 0.205, "median_distance_angstrom": 1.913}}, "Ta": {"O": {"number": 5.92, "median_distance_angstrom": 1.984}}, "Ti": {"O": {"number": 5.375, "median_distance_angstrom": 1.913}}}, "spectrum": {"note": "Near and below the gap it includes the defect states that so fast a quench leaves.", "photon_energy_ev": [3.3, 3.8, 4.3, 4.8, 5.3, 5.8, 6.3, 6.8, 7.3], "epsilon_2": [0.0, 0.0, 0.029, 0.81, 3.095, 4.788, 5.377, 5.318, 4.829]}, "notes_on_the_results": {"remarks": ["Cell 2 gave no elastic constants. They came out unstable, which this method's noise can cause.", "HSE06's highest filled and lowest empty levels at Γ, which may be a defect's, lie 4.30, 4.39, 4.39, 4.17 eV apart in the cells. It puts the six levels on each side of the gap 1.10 eV further apart, on average, than r²SCAN does.", "Tauc's line is fitted to the cells' mean r²SCAN spectrum of independent electrons, raised by that much, where α is 30,000 to 200,000 cm⁻¹. α first reaches 10,000 cm⁻¹ at 4.50 eV and 100,000 cm⁻¹ at 4.90 eV.", "The cells' own indices are 2.040, 2.018, 2.093, 2.121, and those cells' mean density is 4.433 g/cm³."]}, "run_times": ["melt and quench on the learned potential PET-MAD-S 1.6 (with VASP's single points, to correct its pressure), 6 runs (97 to 104 atoms): 7,212 to 10,035 s each on 4 vCPUs (AMD EPYC).", "r²SCAN+rVV10 relaxation in VASP, 6 runs (97 to 104 atoms): 1,826 to 6,166 s each on 16 vCPUs (AMD EPYC).", "r²SCAN response to a field in VASP, 4 runs (97 to 101 atoms): 1,772 to 3,646 s each on 16 vCPUs (AMD EPYC, Intel Xeon).", "r²SCAN response to a field in VASP (again, by damped steps, as the Born charges had missed their sum rule), 3 runs (97 atoms): 3,433 to 6,212 s each on 16 vCPUs (AMD EPYC, Intel Xeon).", "r²SCAN+rVV10 force constants in VASP, 4 runs (97 to 101 atoms): 1,292 to 2,067 s each on 16 vCPUs (AMD EPYC, Intel Xeon).", "r²SCAN+rVV10 elastic constants in VASP, 5 runs (97 to 104 atoms): 2,087 to 3,314 s each on 16 vCPUs (AMD EPYC, Intel Xeon).", "HSE06 levels in VASP, 4 runs (97 to 101 atoms): 262 to 515 s each on 16 vCPUs (AMD EPYC, Intel Xeon).", "r²SCAN optical spectrum in VASP, 4 runs (97 to 101 atoms): 1,072 to 1,886 s each on 16 vCPUs (AMD EPYC).", "r²SCAN+rVV10 elastic constants in VASP, with no result: 2,626 s on 16 vCPUs (AMD EPYC)."]}